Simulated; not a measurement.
{"material": "amorphous TiO₂", "defect": "interstitial H", "method": "These results are calculated by density functional theory, in the hybrid HSE06 unless a key names another functional. The film is modelled by 6 periodic cells, with no surface, which were chosen from 8 for a low energy and a wide gap. First the learned potential PET-MAD-S 1.6 quenched them from the melt at about 50 K/ps, with springs to keep hot anions from pairing. r²SCAN then aged each by keeping whichever of over 100 local disturbances lowered it, and r²SCAN+rVV10 relaxed it to zero stress. Plain r²SCAN then relaxed its atoms once more. Each site is a random hollow of a cell. The film only relaxes about the defect, and isn't melted or annealed with it, so an impurity that was there during growth may be bonded otherwise. The search can move the defect by a bond or more, and to another place at each charge. Our plane-wave PAW DFT code relaxed each charge at fixed volume and spin, first in r²SCAN (500 eV) from distorted starts and from the neighbouring charges' structures, and then in HSE06 (450 eV) from the best of those, at Γ. Spin–orbit coupling and zero-point motion are left out. Charged cells have Kumagai and Oba's correction, and vertical levels that of Gake et al., both in our own code, with the film's dielectric constants from perturbation theory in r²SCAN, at Γ in one to three of its cells. A carrier that is trapped away from the defect gets a point charge of its own, even in a neutral cell. Where such a neutral has one pair and no spin, the defect's point charge is shifted by the dipole of the ions' moves. With a distant carrier the correction is rough, and can be off by more than the error stated below.", "known_error": "In our tests, mostly on vacancies, H and main-group guests in oxides and nitrides, a site's thermodynamic level in HSE06 moved by 0.05 eV in VASP at the same structures (root mean square), by 0.2 in a cell four times as large, and by 0.2 with 60% more starts, which moved a mean of six sites by 0.1. Most hardly moved, and a few by 1 eV or more. Those starts moved HSE06's vertical levels by 0.4 eV, and formation energies in both HSE06 and r²SCAN by 0.2, apart from two sites in Si₃N₄. Where we compared them, HSE06's gaps of such cells lay from about 1.5 eV under measured ones (SiO₂ and AlN) to about 1 over (Nb₂O₅), so whether a level near an edge is in a real film's gap isn't settled.", "check_against_measurements": "In HSE06, eleven vertical levels in amorphous oxides were 0.9 eV from measured absorption, photoemission and detrapping energies (root mean square), which misses our bar of 0.6, though an absorption also has the attraction that these leave out. The error in a change was 1.2 eV, against 2.1 for predicting none. HSE06's thermodynamic levels in two silicate glasses failed against redox potentials in melts: under 80% of pairs were in order, and changes were worse than predicting none. A melt compensates each charge and these cells don't, and the errors follow the defect's charge, by about 1 eV for each unit.", "definitions": "A level is the Fermi level at which two relaxed charges are equal in energy, whatever barrier lies between them. A vertical level keeps the atoms of its first charge, and has no attraction between electron and hole. Each method's edges are its own highest filled and lowest empty levels of the same cell with nothing added. They can be tail states, and they and the film's own traps can lie on the miscoordinated atoms that a fast quench leaves. U is the level at which a charge gains an electron less that at which it loses one. It is given only at sites where every carrier is on or beside the defect, so its mean needn't be the difference of the mean levels. A carrier counts as spread if under about half of it lies in a sphere of 15 atoms' volume. So small a cell can't hold a shallow, hydrogen-like state. A state with no unpaired electron is spin-restricted. Each method has its own state of each charge, which is the lowest that it found before any correction, except that one with a spread carrier has to be 0.7 eV lower to count, and one with a carrier trapped elsewhere 0.5 eV. Charges that weren't tried can be lower, as the film itself can trap further carriers. A bond is any contact within 0.45 Å of the covalent radii's sum that no third atom bridges at over 80°. But two cations, or two anions, that have two N or O neighbours in common count as bonded only if they share a filled orbital near the gap. Formation energies have the Fermi level at the method's own valence edge, and exchange atoms with H₂ molecules. They leave out what the glass itself gained, where undoing the defect shows a gain. An atom's spin or share is that in its Voronoi cell. Where a state lists contacts between the film's cations, two that have an N or O neighbour in common appear only if they share a filled orbital near the gap. A real bond can be missing from that list.", "charges_tried": ["+1", "0", "−1"], "site": "7 of 12", "place_angstrom": [7.05, 6.88, 2.56], "the_host_cells_atoms_by_number_of_bonds_in_r2scan": {"O": {"2": 14, "3": 55, "4": 3}, "Ti": {"4": 1, "5": 11, "6": 22, "7": 2}}, "structure_before_relaxing_made_from_the_r2scan_host": {"lattice_angstrom": [[10.664, 0.099, 0.021], [0.099, 10.546, 0.112], [0.021, 0.118, 11.075]], "positions_angstrom": {"O1": [8.8, 3.4, 10.56], "O2": [9.72, 7.33, 10.16], "O3": [4.75, 6.49, 8.78], "O4": [3.1, 1.81, 10.62], "O5": [5.94, 9.86, 2.09], "O6": [5.13, 2.06, 8.07], "O7": [6.82, 10.5, 8.27], "O8": [3.29, 4.92, 2.75], "O9": [7.16, 10.32, 5.16], "O10": [10.29, 5.09, 1.02], "O11": [1.79, 2.48, 8.04], "O12": [2.86, 7.14, 7.31], "O13": [4.77, 0.85, 5.67], "O14": [10.26, 10.37, 5.11], "O15": [7.7, 7.9, 4.35], "O16": [4.46, 7.49, 2.28], "O17": [3.17, 9.18, 0.49], "O18": [6.52, 1.99, 11.0], "O19": [8.03, 10.03, 11.21], "O20": [10.56, 7.24, 7.83], "O21": [1.97, 7.42, 9.89], "O22": [2.68, 9.36, 2.98], "O23": [3.44, 0.05, 8.22], "O24": [3.84, 6.53, 4.94], "O25": [1.55, 10.35, 9.68], "O26": [4.18, 1.03, 3.21], "O27": [5.15, 9.0, 4.48], "O28": [8.65, 10.0, 3.05], "O29": [1.54, 6.83, 1.8], "O30": [9.84, 3.79, 7.91], "O31": [1.67, 1.27, 3.7], "O32": [7.6, 3.96, 4.65], "O33": [9.68, 2.14, 3.57], "O34": [9.09, 7.87, 1.73], "O35": [2.23, 4.7, 11.14], "O36": [9.08, 6.11, 3.54], "O37": [8.79, 5.57, 6.03], "O38": [9.51, 9.46, 8.94], "O39": [1.17, 9.17, 7.6], "O40": [0.3, 9.16, 2.86], "O41": [4.83, 3.27, 4.34], "O42": [8.1, 3.45, 1.87], "O43": [4.47, 4.78, 6.66], "O44": [0.3, 9.07, 0.34], "O45": [8.47, 1.62, 6.17], "O46": [6.2, 7.94, 11.08], "O47": [2.41, 3.32, 5.16], "O48": [3.74, 4.14, 9.2], "O49": [6.92, 1.63, 3.42], "O50": [5.19, 10.28, 10.47], "O51": [0.47, 2.68, 10.43], "O52": [5.61, 3.86, 1.54], "O53": [7.49, 5.64, 0.33], "O54": [6.21, 4.44, 9.73], "O55": [10.56, 7.53, 4.98], "O56": [2.18, 8.62, 5.2], "O57": [6.32, 6.72, 5.97], "O58": [9.71, 1.13, 1.04], "O59": [5.24, 8.75, 7.02], "O60": [1.5, 4.92, 8.7], "O61": [6.12, 5.5, 3.34], "O62": [4.41, 6.05, 11.19], "O63": [0.78, 4.79, 3.56], "O64": [0.85, 3.05, 1.94], "O65": [8.29, 8.88, 6.92], "O66": [8.31, 1.38, 9.09], "O67": [10.45, 3.67, 5.52], "O68": [1.2, 5.61, 6.14], "O69": [10.38, 1.09, 7.86], "O70": [7.39, 6.85, 8.74], "O71": [2.15, 0.57, 5.9], "O72": [7.06, 3.81, 7.34], "Ti73": [9.82, 2.92, 1.1], "Ti74": [3.1, 5.91, 9.79], "Ti75": [6.64, 3.42, 3.13], "Ti76": [5.33, 3.8, 8.12], "Ti77": [3.32, 10.65, 10.24], "Ti78": [4.73, 5.55, 1.94], "Ti79": [8.93, 7.76, 8.34], "Ti80": [7.44, 5.97, 4.61], "Ti81": [0.98, 4.05, 7.27], "Ti82": [3.41, 1.68, 4.71], "Ti83": [3.72, 8.1, 3.95], "Ti84": [9.38, 8.11, 3.58], "Ti85": [5.81, 10.7, 3.7], "Ti86": [1.64, 8.59, 1.57], "Ti87": [0.62, 2.85, 3.87], "Ti88": [0.65, 8.61, 9.5], "Ti89": [4.6, 6.89, 6.95], "Ti90": [1.29, 10.05, 4.34], "Ti91": [9.83, 2.5, 9.2], "Ti92": [6.24, 6.41, 10.04], "Ti93": [1.54, 0.41, 7.6], "Ti94": [1.39, 4.95, 1.73], "Ti95": [1.28, 7.54, 6.52], "Ti96": [9.12, 6.42, 0.58], "Ti97": [3.77, 4.58, 4.9], "Ti98": [5.05, 0.29, 7.38], "Ti99": [10.35, 5.62, 4.93], "Ti100": [9.4, 9.91, 1.3], "Ti101": [5.06, 8.83, 0.93], "Ti102": [8.68, 0.77, 4.37], "Ti103": [2.23, 3.2, 9.84], "Ti104": [8.46, 3.6, 6.33], "Ti105": [6.75, 8.65, 5.86], "Ti106": [7.0, 3.58, 0.18], "Ti107": [6.84, 0.49, 10.09], "Ti108": [8.76, 10.77, 7.73], "H109": [7.05, 6.88, 2.56]}}, "gap_in_hse06_ev": 4.27, "gap_in_r2scan_ev": 3.01, "levels": [{"charges": "+1/0", "above_valence_edge_in_hse06_ev": 3.51, "below_conduction_edge_in_hse06_ev": 0.76, "above_valence_edge_in_r2scan_ev": 2.94, "notes_on_hse06": ["Here a carrier lies mainly on the film's atoms beyond the defect's first neighbours at charge 0, in a trap that the film has anyway or that the defect made."]}, {"charges": "0/−1", "above_valence_edge_in_hse06_ev": 3.62, "below_conduction_edge_in_hse06_ev": 0.65, "above_valence_edge_in_r2scan_ev": 3.03, "notes_on_hse06": ["Here a carrier lies mainly on the film's atoms beyond the defect's first neighbours at charge 0 and −1, in a trap that the film has anyway or that the defect made."]}], "states_in_hse06": [{"charge": "+1", "unpaired_electrons": 0, "carriers": "on or beside the defect", "lowest_of_the_charges_tried_at_fermi_levels": "below 3.51 eV", "formation_energy_in_hse06_ev": -3.59, "formation_energy_in_r2scan_ev": -2.76, "correction_included_in_hse06_ev": 0.04, "bonds_of_the_added_H": "O at 0.99 Å", "unpaired_electrons_tried_in_either_method": [0], "starts": {"HSE06": 2, "r²SCAN": 23}, "largest_force_ev_per_angstrom": 0.019, "relaxed_positions_of_atoms_that_moved_over_0.15_angstrom": {"O5": [5.77, 9.91, 2.13], "O12": [2.8, 6.95, 7.45], "O20": [10.41, 7.19, 7.61], "O41": [4.69, 3.3, 4.39], "O46": [6.38, 8.02, 11.25], "O47": [2.38, 3.33, 5.4], "O62": [4.69, 6.19, 11.31], "O70": [7.35, 7.02, 8.87], "Ti73": [9.9, 2.95, 0.96], "Ti74": [2.85, 6.07, 9.11], "Ti81": [1.02, 3.87, 7.06], "H109": [7.14, 8.52, 0.12]}}, {"charge": "0", "unpaired_electrons": 1, "carriers": "some trapped elsewhere in the film", "lowest_of_the_charges_tried_at_fermi_levels": "above 3.51 eV and below 3.62 eV", "formation_energy_in_hse06_ev": -0.08, "formation_energy_in_r2scan_ev": 0.17, "correction_included_in_hse06_ev": 0.02, "bonds_of_the_added_H": "O at 0.99 Å", "atoms_with_most_spin": [{"atom": "Ti89", "spin": 0.84, "from_the_added_atom_angstrom": 5.3, "bonds": "O at 1.93, O at 1.99, O at 2.01, O at 2.11, O at 2.14, O at 2.15 Å"}], "other_minima": [{"uncorrected_energy_over_this_in_hse06_ev": 0.06, "unpaired_electrons": 1}, {"uncorrected_energy_over_this_in_hse06_ev": 2.71, "unpaired_electrons": 1, "carriers": "on or beside the defect"}], "unpaired_electrons_tried_in_either_method": [1], "starts": {"HSE06": 5, "r²SCAN": 36}, "largest_force_ev_per_angstrom": 0.027, "relaxed_positions_of_atoms_that_moved_over_0.15_angstrom": {"O3": [4.71, 6.63, 8.84], "O5": [5.79, 9.9, 2.14], "O12": [2.75, 6.93, 7.48], "O20": [10.39, 7.18, 7.6], "O41": [4.64, 3.29, 4.38], "O46": [6.36, 8.04, 11.23], "O47": [2.32, 3.29, 5.39], "O59": [5.32, 8.89, 7.02], "O60": [1.48, 4.88, 8.56], "O62": [4.69, 6.17, 11.35], "O70": [7.34, 7.02, 8.84], "Ti73": [9.92, 2.96, 0.95], "Ti74": [2.84, 6.08, 9.16], "Ti75": [6.78, 3.43, 3.03], "Ti81": [1.01, 3.87, 7.06], "Ti88": [0.64, 8.74, 9.62], "Ti97": [3.64, 4.58, 4.98], "Ti101": [4.96, 8.83, 1.07], "H109": [7.12, 8.53, 0.1]}}, {"charge": "−1", "unpaired_electrons": 2, "carriers": "some trapped elsewhere in the film", "lowest_of_the_charges_tried_at_fermi_levels": "above 3.62 eV", "formation_energy_in_hse06_ev": 3.54, "formation_energy_in_r2scan_ev": 3.2, "correction_included_in_hse06_ev": 0.03, "bonds_of_the_added_H": "O at 0.99 Å", "atoms_with_most_spin": [{"atom": "Ti108", "spin": 0.87, "from_the_added_atom_angstrom": 4.4, "bonds": "O at 1.97, O at 2.05, O at 2.06, O at 2.07, O at 2.15, O at 2.15 Å"}, {"atom": "Ti89", "spin": 0.84, "from_the_added_atom_angstrom": 5.3, "bonds": "O at 1.93, O at 1.99, O at 2.00, O at 2.11, O at 2.14, O at 2.15 Å"}], "other_minima": [{"uncorrected_energy_over_this_in_hse06_ev": 0.83, "unpaired_electrons": 0}, {"uncorrected_energy_over_this_in_hse06_ev": 0.9, "unpaired_electrons": 0}, {"uncorrected_energy_over_this_in_hse06_ev": 1.13, "unpaired_electrons": 0, "carriers": "on or beside the defect"}], "unpaired_electrons_tried_in_either_method": [0, 2], "starts": {"HSE06": 5, "r²SCAN": 27}, "largest_force_ev_per_angstrom": 0.037, "relaxed_positions_of_atoms_that_moved_over_0.15_angstrom": {"O3": [4.7, 6.62, 8.84], "O5": [5.8, 9.92, 2.17], "O12": [2.75, 6.92, 7.49], "O20": [10.43, 7.14, 7.64], "O41": [4.63, 3.3, 4.38], "O46": [6.33, 8.03, 11.23], "O47": [2.3, 3.27, 5.33], "O60": [1.46, 4.88, 8.55], "O62": [4.65, 6.14, 11.34], "O70": [7.34, 6.97, 8.87], "Ti73": [9.92, 2.95, 0.96], "Ti74": [2.84, 6.08, 9.18], "Ti81": [0.99, 3.88, 7.06], "Ti85": [5.76, 10.77, 3.84], "Ti88": [0.65, 8.77, 9.62], "Ti97": [3.62, 4.58, 4.98], "Ti101": [4.97, 8.88, 1.07], "H109": [7.09, 8.52, 0.09]}}]}